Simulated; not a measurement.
{"formula": "Na5H29I2O24", "space_group": "P-1", "property": "surface energy and band edges", "of": {"face": "(1 0 0)", "termination": "half a plane of O, with half a plane of O at 0.38 Å and 2 H at 0.75 Å beneath it as cut"}, "method": {"name": "r²SCAN+rVV10 on a slab", "program": "dft"}, "notes": ["The cut isn't flat, but goes round some atoms.", "The cut breaks 6.1 I–O (2.00 to 2.02 Å) and 6.1 Na–O (2.56 to 2.60 Å) bonds per nm², besides 3.1 H···O (1.79 Å) hydrogen bonds, for the two new faces together.", "The slab is bare and stoichiometric. A learned potential (PET-OMat) chose its cut and starting positions, from which r²SCAN+rVV10 relaxed it, with its middle held.", "The values leave out spin–orbit coupling.", "The remaining notes are on the crystal's structure and ground state.", "The gap in r²SCAN+rVV10 is typically 20 to 30% too narrow, by our tests."], "caution": "Some of these results are doubtful; see the notes after them.", "structure": {"cell": {"a": 8.915, "b": 8.98, "c": 8.599, "alpha": 122.31, "beta": 97.62, "gamma": 95.81}, "sites": [["Na", "1a", 0, 0, 0], ["Na", "2i", 0.1064, 0.6096, 0.8489], ["Na", "2i", 0.3761, 0.3617, 0.6279], ["H", "1c", 0, 0.5, 0], ["H", "2i", -0.0781, 0.6844, 0.6276], ["H", "2i", 0.0433, 0.8227, 0.2141], ["H", "2i", 0.1634, 0.1737, 0.6748], ["H", "2i", 0.0769, 0.8027, 0.646], ["H", "2i", 0.1595, 0.3569, 0.8569], ["H", "2i", 0.1792, 0.5763, 0.1767], ["H", "2i", 0.2038, 0.933, 0.2544], ["H", "2i", 0.2775, 0.3231, 0.2654], ["H", "2i", 0.2533, 0.0944, 0.9203], ["H", "2i", 0.3017, 0.5278, 0.4208], ["H", "2i", 0.3457, 0.0791, 0.0766], ["H", "2i", 0.3966, 0.7431, 0.8099], ["H", "2i", 0.4295, 0.7112, 0.9696], ["H", "2i", 0.4366, 0.7469, 0.2437], ["I", "2i", 0.4056, 0.9532, 0.616], ["O", "2i", 0.0278, 0.7447, 0.7003], ["O", "2i", 0.1445, 0.2941, 0.7169], ["O", "2i", 0.1142, 0.4708, 0.0634], ["O", "2i", 0.107, 0.8687, 0.1598], ["O", "2i", 0.2128, 0.981, 0.6527], ["O", "2i", 0.256, 0.1208, 0.0464], ["O", "2i", 0.2811, 0.4086, 0.4001], ["O", "2i", 0.3813, 0.0329, 0.437], ["O", "2i", 0.3578, 0.7199, 0.4112], ["O", "2i", 0.3667, 0.6562, 0.8423], ["O", "2i", 0.4799, 0.2178, 0.8027], ["O", "2i", 0.476, 0.914, 0.7935]], "relaxed_in": "r²SCAN+rVV10", "starting_structure": "a calculated one from the Materials Project", "slab": {"atoms": 180, "thickness_A": 25.9, "surface_cell": {"a": 8.49, "b": 8.6, "gamma": 63.4}}}, "values": {"surface_energy_J_per_m2": null, "ionisation_energy_eV": null, "electron_affinity_eV": null}, "ground_state": {"method": "r²SCAN+rVV10", "program": "dft", "energy_above_hull_meV_per_atom": 26, "magnetic_order": "none"}, "notes_on_the_results": {"notes": ["More than 3.5 Å below the face, neighbouring atoms move 0.7 Å against each other as the slab relaxes, so it may no longer be a piece of this crystal. So its figures are unreliable, and none is given as a value.", "The remaining notes are on the crystal's structure and ground state.", "The crystal's relaxation moved far from the starting structure."], "on_the_method": {"known_error": "None applies, since it gives no value."}}, "run_times": {"this_property": ["The learned potential PET-OMat, first guess at the structure, which DFT may not use (60 atoms): 28 s on 4 vCPUs (AMD EPYC).", "The learned potential PET-OMat, screening and relaxations of candidate slabs, 5 runs: from 5.3 min (at most 128 atoms, 1 face) to 18 min (at most 200 atoms, 5 faces) on 16 vCPUs (AMD EPYC), summing to 51 min.", "r²SCAN+rVV10 relaxation in a fixed cell, 8 runs (4 k-points, cell with vacuum): from 37 s (120 atoms, 11 steps) to 5.2 min (300 atoms, 9 steps) on 16 vCPUs, summing to 20 min.", "r²SCAN+rVV10 single point, 16 runs: from 8 s (60 atoms, 30 k-points) to 11 min (180 atoms, 49 k-points, cell with vacuum) on 16 vCPUs, summing to 29 min.", "r²SCAN+rVV10 single point with band energies, 6 runs: from 13 s (60 atoms, 3×3×3 k-mesh, bands at 1 k-point) to 8.4 min (300 atoms, 6 k-points, bands at 17 k-points, cell with vacuum) on 16 vCPUs (Intel Xeon), summing to 18 min.", "HSE06 single point with band energies (60 atoms, 3×3×3 k-mesh, bands at 1 k-point): 32 s on 32 vCPUs (AMD EPYC).", "HSE06 single point (180 atoms, 2 k-points, cell with vacuum): 2.6 min on 16 vCPUs (Intel Xeon).", "Together these used 32 vCPU-hours.", "These runs were for 5 cuts of its faces together."]}}